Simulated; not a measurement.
{"series": "HCN* → CN* + H* on Ir(111)", "what_changes": "the layer that covers the face", "about": "These values are gathered from the members' own records, and the series may have further members that aren't given here. A pair of members is compared in the methods that have both. The methods disagree on it if two put it in opposite orders, each by more than any stated margin, and it's otherwise too close to tell if one is within that margin. Signs are counted likewise. A percentage is null where the mean size is within the margin. Agreement between methods doesn't show that they're right.", "quantities": [{"quantity": "the top above the free molecule, in eV", "methods_and_checks": ["Plane-wave PAW DFT. rev-vdW-DF2 made the structures and vibrations, from starts that learned potentials proposed, and r²SCAN+rVV10, optB88-vdW and RPBE are single points on those structures. optB88-vdW is close kin to rev-vdW-DF2, so their agreement shows little. RPBE has no dispersion, so it binds large fragments too weakly, to the slab and to each other. A star marks what is adsorbed. Energies are electronic, with no zero-point energy unless they say so. PET-MAD ran with D3 dispersion. A covered cell keeps its whole layer, and no barrier to getting through that is counted. Against 15 barriers of small molecules on Ru, Rh, Ir and NiAl, derived from measurements (three are those of functionals that match molecular beams, one of them RPBE), the mean absolute error was 0.41 eV (46% of the mean size) in rev-vdW-DF2, 0.50 (55%) in r²SCAN+rVV10, 0.35 (39%) in optB88-vdW and 0.16 (18%) in RPBE. On average rev-vdW-DF2 put the 7 from the gas 0.56 eV (77%) too low, the 5 splittings on the surface 0.29 eV (31%) too low and the 3 recombinations 0.28 eV (22%) too high. In rev-vdW-DF2, 29 differences between them of over 0.2 eV (0.87 on average) were 58% off, and 86% had the right sign. So rev-vdW-DF2 missed our pass mark (0.2 eV and 25%, with differences under 50% off and 85% right in sign). RPBE met it. Trends between faces are barely tested. No measured case had a halogen, a precursor or a large ligand, or was on Mo or a silicide. That check is of clean faces. Among spectators only two values were checked, water's binding among O on Ru and CO's barrier to burning among O on Rh (with 0.44 of a layer, against the measured 0.5), and the mean absolute error was 0.18 eV (20% of the mean size) in rev-vdW-DF2, 0.33 (37%) in r²SCAN+rVV10, 0.18 (21%) in optB88-vdW and 0.27 (30%) in RPBE. These are too few for a pass."], "members": [{"member": "none", "rev-vdW-DF2": -0.36, "r²SCAN+rVV10": -0.6, "optB88-vdW": -0.18, "RPBE": 0.37}, {"member": "CN*, 7 in the cell, or 6.8 a nm²", "note": "Its own record lists doubts. ", "rev-vdW-DF2": 0.47, "r²SCAN+rVV10": 0.52, "optB88-vdW": 0.39, "RPBE": 0.93}], "agreement": {"margin": 0.05, "all methods but RPBE": {"on_each_member's_sign": {"agree": 2, "disagree": 0}, "on_each_pair's_order": {"agree": 1, "disagree": 0}}, "all methods": {"on_each_member's_sign": {"agree": 1, "disagree": 1}, "on_each_pair's_order": {"agree": 1, "disagree": 0}}, "r²SCAN+rVV10 against rev-vdW-DF2": {"on_each_member's_sign": {"agree": 2, "disagree": 0}, "on_each_pair's_order": {"agree": 1, "disagree": 0}, "mean_difference": -0.095, "mean_absolute_difference_as_percent_of_the_mean_size": 34.9, "mean_absolute_difference_in_changes_between_members_as_percent_of_their_mean_size": 34.9}, "optB88-vdW against rev-vdW-DF2": {"on_each_member's_sign": {"agree": 2, "disagree": 0}, "on_each_pair's_order": {"agree": 1, "disagree": 0}, "mean_difference": 0.05, "mean_absolute_difference_as_percent_of_the_mean_size": 31.3, "mean_absolute_difference_in_changes_between_members_as_percent_of_their_mean_size": 31.3}, "RPBE against rev-vdW-DF2": {"on_each_member's_sign": {"agree": 1, "disagree": 1}, "on_each_pair's_order": {"agree": 1, "disagree": 0}, "mean_difference": 0.595, "mean_absolute_difference_as_percent_of_the_mean_size": 143.4, "mean_absolute_difference_in_changes_between_members_as_percent_of_their_mean_size": 32.5}}}]}